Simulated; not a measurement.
{"formula": "Mo2Fe3Si", "space_group": "P6_3/mmc", "property": "plasma frequency and Fermi velocity", "method": {"name": "r²SCAN", "program": "The DFT code and BoltzTraP2 26.3.1", "known_error": "In our tests on 28 metals, its plasma frequencies missed the measured ones by 13% in the median and were mostly too high, most of all in the magnets Fe and FeSn, at 1.7 and 2.6 times the measured."}, "notes": ["BoltzTraP2 interpolated the bands from 120 irreducible k-points. The sums over the Fermi surface are at 300 K, without spin–orbit coupling. The plasma frequency is Drude's, unscreened. All electrons are taken to have one mean free path λ, which isn't calculated. Correlations that make electrons heavier are left out.", "These are the figures of the magnetic order that is given, and can change much with that order.", "The remaining notes are on the crystal's structure and ground state.", "r²SCAN puts the magnetic metals Cr, Fe and Co too low in energy beside many of their compounds, so one that has been made can seem unstable, most of all where that element is among its competing phases.", "r²SCAN can give a metal moments that are too large, or that the real one lacks, and can choose the wrong order."], "structure": {"cell": {"a": 4.73, "c": 7.867}, "sites": [["Mo", "4f", "1/3", "2/3", 0.0635], ["Fe", "6h", 0.8302, 0.6604, 0.25], ["Si", "2a", 0, 0, 0]], "relaxed_in": "r²SCAN", "starting_structure": "a calculated one, made by putting other elements into a structure from the Materials Project or the Crystallography Open Database and relaxing it with the learned potential PET-OMat"}, "values": {"plasma_frequency_eV": 3.27, "rms_fermi_velocity_1e5_m_per_s": 3.26, "resistivity_times_mean_free_path_1e-16_ohm_m2": 16.3, "lowest_plasma_frequency_eV": 2.83, "highest_plasma_frequency_eV": 3.47, "resistivity_times_mean_free_path_along_best_axis_1e-16_ohm_m2": 14.9, "resistivity_times_mean_free_path_along_worst_axis_1e-16_ohm_m2": 20.2, "spin_polarisation_of_current_percent": 19}, "ground_state": {"method": "r²SCAN", "program": "dft", "energy_above_hull_meV_per_atom": 23, "magnetic_order": "ferromagnetic"}, "notes_on_the_results": {"notes": ["The plasma frequency is 3.47 eV in the ab plane and 2.83 along c, with a root mean square of 3.27.", "The resistivity times λ is 14.9 × 10⁻¹⁶ Ω m² in the ab plane and 20.2 along c, with a harmonic mean of 16.3.", "The mean plasma frequency is 2.52 eV for the majority spin and 2.08 eV for the minority spin, which add in squares. In these sums the two spins have 0.26 and 0.22 states per eV and atom, with root-mean-square velocities of 3.42 and 3.06 × 10⁵ m/s. With one relaxation time, the current's spin polarisation is 19%, in favour of the majority spin."]}, "run_times": {"this_property": ["r²SCAN single point with band energies, 3 runs (12 atoms, 968 k-points, spin-polarised): from 21 s (bands at 120 k-points) to 29 s (bands at 320 k-points) on 16 vCPUs (AMD EPYC), summing to 72 s.", "BoltzTraP2, band interpolation and Boltzmann transport, 2 runs (12 atoms): 7 s (16 bands, 56 irreducible k-points) and 7 s (17 bands, 120 irreducible k-points) on 4 vCPUs (AMD EPYC).", "Together these used 20 vCPU-minutes."]}}